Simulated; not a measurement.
{"formula": "PtSnTe", "space_group": "Pca2_1", "property": "Seebeck coefficient against doping and temperature", "of": {"carriers": "holes"}, "method": {"name": "Boltzmann equation at a constant relaxation time, on HSE06's bands with spin–orbit coupling, as our own script fitted them to its levels and r²SCAN's", "program": "The DFT code and BoltzTraP2 26.3.1", "known_error": "In our tests on five undoped semimetals at 300 K, it had the wrong sign in two, and missed the measured coefficients by 8 to 79 μV/K, while it gave another, Fe₂VAl, a false gap of about 1 eV. In later tests with the DFT code on ScAs and WSi₂, whose bands overlap by over 1 eV, it had the right signs, and missed their small coefficients by up to 7 μV/K. In our tests on 16 doped crystals with gaps under 1 eV in r²SCAN, it missed 66 measured coefficients by 20 μV/K in the median, and nine in ten by under 70."}, "notes": ["BoltzTraP2 interpolated the bands from 508 k-points that symmetry leaves distinct, and misses further points near the edges by about 3 meV.", "Each mass is that of one parabolic band with as many holes and the same conductivity or Seebeck coefficient. Those are of the holes alone, and count the undoped crystal's own among them.", "The values without an axis are for grains of all orientations side by side.", "While one sign of carrier conducts, the coefficient depends on how the relaxation time changes with energy, and not on its length. The second set of values has scattering in proportion to the density of states, which in doped crystals missed measurements by more, nearly always falling short, and sometimes had the wrong sign.", "Doping only moves the Fermi level in the static crystal's bands, which is crude at 10²¹ per cm³. Phonon drag and polarons are left out, and whether the crystal can be so doped or so heated isn't calculated."], "caution": "Some of these results are doubtful; see the notes after them.", "values": {"net_doping_per_cm3": [1e+18, 1e+19, 1e+20, 1e+21], "seebeck_coefficient_microvolt_per_K": {"300 K": [372, 279, 136, 55], "600 K": [125, 243, 232, 93], "900 K": [73, 112, 242, 120]}, "seebeck_coefficient_with_scattering_by_density_of_states_microvolt_per_K": {"300 K": [242, 192, 50, 26], "600 K": [-61, 44, 117, 47], "900 K": [-82, -64, 80, 67]}, "seebeck_coefficient_by_axis_microvolt_per_K": {"a": {"300 K": [322, 265, 128, 59], "600 K": [35, 178, 230, 98], "900 K": [13, 52, 226, 126]}, "b": {"300 K": [427, 281, 133, 51], "600 K": [267, 317, 226, 86], "900 K": [177, 206, 254, 110]}, "c": {"300 K": [334, 294, 151, 56], "600 K": [63, 208, 244, 99], "900 K": [29, 70, 240, 129]}}, "conductivity_over_relaxation_time_1e18_per_ohm_m_s": {"300 K": [0.13, 1.0, 9.3, 66], "600 K": [1.2, 1.5, 8.1, 61], "900 K": [3.9, 4.0, 7.9, 56]}, "conductivity_over_relaxation_time_by_axis_1e18_per_ohm_m_s": {"a": {"300 K": [0.13, 0.97, 7.9, 59], "600 K": [1.3, 1.4, 7.0, 54], "900 K": [4.2, 4.2, 7.1, 50]}, "b": {"300 K": [0.18, 1.5, 13, 85], "600 K": [1.2, 1.8, 11, 78], "900 K": [3.9, 4.2, 10, 70]}, "c": {"300 K": [0.088, 0.66, 6.6, 54], "600 K": [1.0, 1.2, 6.2, 51], "900 K": [3.5, 3.5, 6.4, 47]}}, "undoped_seebeck_coefficient_microvolt_per_K": {"300 K": 143, "600 K": 106, "900 K": 69}, "undoped_seebeck_coefficient_with_scattering_by_density_of_states_microvolt_per_K": {"300 K": -15, "600 K": -73, "900 K": -84}, "undoped_seebeck_coefficient_by_axis_microvolt_per_K": {"a": {"300 K": 34, "600 K": 17, "900 K": 9}, "b": {"300 K": 353, "600 K": 256, "900 K": 173}, "c": {"300 K": 19, "600 K": 44, "900 K": 24}}, "undoped_conductivity_over_relaxation_time_1e18_per_ohm_m_s": {"300 K": 0.073, "600 K": 1.2, "900 K": 3.8}, "undoped_conductivity_over_relaxation_time_by_axis_1e18_per_ohm_m_s": {"a": {"300 K": 0.084, "600 K": 1.3, "900 K": 4.2}, "b": {"300 K": 0.078, "600 K": 1.2, "900 K": 3.9}, "c": {"300 K": 0.059, "600 K": 1.0, "900 K": 3.5}}, "undoped_carriers_of_each_sign_per_cm3": {"300 K": 4.3e+17, "600 K": 7.7e+18, "900 K": 2.9e+19}, "fermi_level_below_the_valence_band_top_eV": {"300 K": [-0.06, 0.0, 0.08, 0.24], "600 K": [-0.11, -0.08, 0.04, 0.23], "900 K": [-0.13, -0.12, -0.02, 0.21]}, "conductivity_mass_in_electron_masses": {"300 K": [0.27, 0.27, 0.3, 0.43], "600 K": [0.33, 0.33, 0.35, 0.46], "900 K": [0.4, 0.4, 0.41, 0.51]}, "seebeck_mass_in_electron_masses": {"300 K": [0.84, 0.87, 1.1, 1.8], "600 K": [1.3, 1.3, 1.4, 1.7], "900 K": [1.4, 1.5, 1.5, 1.5]}, "highest_power_factor_over_relaxation_time_1e10_W_per_m_K2_s": {"300 K": 24, "600 K": 62, "900 K": 88}, "doping_at_that_power_factor_per_cm3": {"300 K": 5e+20, "600 K": 5e+20, "900 K": 6e+20}, "seebeck_coefficient_at_that_power_factor_microvolt_per_K": {"300 K": 81, "600 K": 136, "900 K": 158}, "with_a_coefficient_of_at_least_100_microvolt_per_K": {"highest_power_factor_over_relaxation_time_1e10_W_per_m_K2_s": {"300 K": 22}, "doping_at_that_power_factor_per_cm3": {"300 K": 3e+20}, "seebeck_coefficient_at_that_power_factor_microvolt_per_K": {"300 K": 100}}, "gap_of_these_bands_eV": 0.17}, "structure": {"cell": {"a": 6.542, "b": 6.567, "c": 6.528}, "sites": [["Pt", "4a", 0.0043, 0.2452, 0], ["Sn", "4a", 0.1286, 0.1189, 0.37], ["Te", "4a", 0.1247, 0.6287, 0.1229]], "relaxed_in": "r²SCAN", "starting_structure": "a calculated one from the Materials Cloud three-dimensional crystals database, as copied in the data set Massive Atomic Diversity"}, "ground_state": {"method": "r²SCAN", "program": "dft", "energy_above_hull_meV_per_atom": 0, "magnetic_order": "none"}, "notes_on_the_results": {"notes": ["The bands are r²SCAN's, corrected by a fit to HSE06's own levels at 50 k-points. Near the edges the fit misses a point that is left out of it by about 5 meV, on average.", "The bands have a gap of 0.17 eV, against a gap of 0.05 eV in r²SCAN with spin–orbit coupling.", "Within 0.3 eV of their top, the valence bands have maxima at a point near k = (0, 0.25, 0) (2 valleys, in one spin–orbit branch), at a point near k = (0.22, 0, 0) (2 valleys, in one spin–orbit branch), at a point near k = (0.32, 0.32, 0) (4 valleys, in one spin–orbit branch), at a point near k = (0, 0.33, 0.28) (4 valleys, in one spin–orbit branch, 0.08 eV lower) and further off at other points. Here k is in the reciprocal axes of the conventional cell. Valleys with a barrier of under 15 meV between them count as one. Where the coupling parts the spins, a valley that is named for a point may lie beside it.", "The undoped crystal's own electrons and holes change the coefficient by 10 μV/K or more up to 10¹⁸ per cm³ at 300 K, up to 10¹⁹ at 600 K and up to 10²⁰ at 900 K, and the second set's often at heavier doping and lower temperature too. Those values hang on the gap, and on giving electrons and holes the same relaxation time.", "The undoped values hang on the gap, and the coefficient above all on the assumption that electrons and holes have the same relaxation time. At 300, 600 and 900 K the two sets disagree even in its sign, so the bands alone don't settle it.", "The highest power factor is sought among the dopings of 10¹⁷ to 10²¹ per cm³ that give the coefficient the carriers' own sign, and leave the Fermi level within 0.5 eV of the gap. At 300 K its coefficient is under 100 μV/K in size, so the carriers' own conduction of heat would leave a poor thermoelectric.", "The remaining notes are on the crystal's structure and ground state.", "Without spin–orbit coupling, a narrow gap in r²SCAN of a compound of Sb, Te, Hg or Tl can be too wide as well as too narrow."]}, "run_times": {"this_property": ["r²SCAN+SOC single point with band energies, 12 runs (12 atoms, 96 k-points): from 25 s (bands at 4 k-points) to 77 s (bands at 78 k-points) on 16 vCPUs (AMD EPYC), summing to 11 min.", "Gaussian-process model of a hybrid's correction to the bands, 4 runs: 3 to 4 s each on 4 vCPUs (AMD EPYC), summing to 14 s.", "HSE06+SOC single point with band energies, 7 runs (12 atoms, 3×3×3 k-mesh, bands at 6 k-points, light settings): 2.2 to 2.7 min each on 32 vCPUs (AMD EPYC), summing to 17 min.", "BoltzTraP2, band interpolation and Boltzmann transport (12 atoms, 18 bands, 508 irreducible k-points): 12 s on 4 vCPUs (AMD EPYC).", "BoltzTraP2, band interpolation and search for valleys (12 atoms, 18 bands, 508 irreducible k-points): 10 s on 4 vCPUs (AMD EPYC).", "Together these used 12 vCPU-hours."]}}